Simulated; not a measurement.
{"formula": "BaSrMnTe3", "space_group": "Cmcm", "property": "electric field gradients and quadrupole couplings", "method": {"name": "r²SCAN+rVV10", "program": "dft", "known_error": "In our tests on 74 crystals, none a known magnet or with a U, 83 quadrupole couplings lay typically 10% from the measured ones, but small ones can be far off, and in four salts with nearly degenerate d orbitals Fe's Mössbauer splittings were mostly 1.6 to 3 times too large."}, "notes": ["The gradients are for atoms at rest. Vzz is the tensor's principal value of largest size. A coupling is the size of eQVzz/h, for the isotope's tabulated quadrupole moment Q (Stone, IAEA, INDC(NDS)-0833, 2021). A site's number counts its element's sites in the structure's order.", "Spin–orbit coupling is left out, which can move the gradients at and beside Te. In our tests it moved some heavy elements' by next to nothing, and Bi's in Bi₂Se₃ by over half.", "The gradients are those of the magnetic state, whose order, uneven filling of the orbitals or slight distortion can give a site a gradient or an asymmetry that the structure's symmetry forbids. Where it makes a site's atoms differ, the largest is given. An NQR line leaves out the hyperfine field of that order, which would split it.", "The remaining notes are on the crystal's structure and ground state.", "Without a U, the gap in r²SCAN+rVV10 of a compound with moments on an open d shell can be several times too narrow.", "With spin–orbit coupling a gap in r²SCAN+rVV10 is usually too narrow, so it needn't be nearer the real one than the gap without.", "r²SCAN+rVV10 can choose the wrong magnetic order, or give one to a crystal that really has none."], "caution": "Some of these results are doubtful; see the notes after them.", "structure": {"cell": {"a": 4.623, "b": 15.006, "c": 12.303}, "sites": [["Ba", "4c", 0, 0.2497, 0.25], ["Sr", "4a", 0, 0, 0], ["Mn", "4c", 0, 0.5342, 0.25], ["Te", "4c", 0, 0.9283, 0.25], ["Te", "8f", 0, 0.3557, 0.5755]], "relaxed_in": "r²SCAN+rVV10", "starting_structure": "a calculated one from the Open Quantum Materials Database"}, "values": {"sites": {"Ba": {"Vzz_1e21_V_per_m2": -4.85, "asymmetry": 0.05, "isotope": "137Ba", "quadrupole_coupling_size_MHz": 27.7, "highest_NQR_line_MHz": 13.8}, "Sr": {"Vzz_1e21_V_per_m2": 1.1, "asymmetry": 0.74, "isotope": "87Sr", "quadrupole_coupling_size_MHz": 8.08, "highest_NQR_line_MHz": 1.28}, "Mn": {"Vzz_1e21_V_per_m2": -2.4, "asymmetry": 0.6, "Vzz_axis": "along c", "isotope": "55Mn", "quadrupole_coupling_size_MHz": 19.1, "highest_NQR_line_MHz": 5.4}, "Te1": {"Vzz_1e21_V_per_m2": 14.2, "asymmetry": 0.95}, "Te2": {"Vzz_1e21_V_per_m2": 11.4, "asymmetry": 0.21}}}, "ground_state": {"method": "r²SCAN+rVV10", "program": "dft", "energy_above_hull_meV_per_atom": 28, "magnetic_order": "antiferromagnetic"}, "notes_on_the_results": {"notes": ["By Löwdin's projections, Mn's d orbitals hold 5.39 electrons, and dxy + dx²−y² − (dxz + dyz)/2 − dz² is −0.03, with z along the axis of Vzz. These counts move charge from anions to cations, so they compare only between sites with like neighbours, and to about 0.03 electron. A positive imbalance makes Vzz more positive, but uneven p orbitals, which aren't counted, often outweigh it.", "Where the asymmetry is near 1, Vzz's sign and axis say little.", "The remaining notes are on the crystal's structure and ground state.", "The ground state's band edges weren't searched for again with spin–orbit coupling, so its gap with that may be too wide."]}, "run_times": {"this_property": ["r²SCAN+rVV10 single point with electric field gradients (24 atoms, 48 k-points, spin-polarised): 59 s on 16 vCPUs (AMD EPYC).", "r²SCAN+rVV10 single point (24 atoms, 48 k-points, spin-polarised): 78 s on 16 vCPUs (AMD EPYC).", "Together these used 37 vCPU-minutes."]}}